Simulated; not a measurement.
{"formula": "Sn5SbTe4", "space_group": "I4/m", "property": "Mössbauer parameters", "of": {"nucleus": "121Sb"}, "method": {"name": "r²SCAN+rVV10", "program": "dft", "known_error": "In our tests its isomer shifts missed 16 measured ones by 0.5 mm/s on average, and its quadrupole couplings missed 83 measured ones of various elements, three of them Sb's, by 10% in the median."}, "notes": ["The parameters are for atoms at rest. Velocities are for the γ ray of 37.13 keV. The coupling is eQVzz, for the ground level's tabulated quadrupole moment Q of −543 mb (Stone, IAEA, INDC(NDS)-0833, 2021).", "The isomer shift is against InSb, from the density at the nucleus by a straight line that is fitted to the measured shifts of 16 sites. In our tests that line put InSb itself at +0.47 mm/s, and not at zero. How well it ranks similar crystals hasn't been tested.", "Spin–orbit coupling is left out, which can move the gradients at and beside Sn, Sb and Te. In our tests it moved some heavy elements' by next to nothing, and Bi's in Bi₂Se₃ by over half."], "values": {"sites": {"Sb": {"isomer_shift_mm_per_s": -0.66, "quadrupole_coupling_mm_per_s": -3.24, "Vzz_1e21_V_per_m2": 7.4, "asymmetry": 0, "Vzz_axis": "along c (towards a neighbouring Sn)"}}}, "structure": {"cell": {"a": 9.938, "c": 6.244}, "sites": [["Sn", "2a", 0, 0, 0], ["Sn", "8h", 0.2094, 0.4007, 0], ["Sb", "2b", 0, 0, 0.5], ["Te", "8h", 0.1003, 0.7, 0]], "relaxed_in": "r²SCAN+rVV10", "starting_structure": "a calculated one from the Alexandria database"}, "ground_state": {"method": "r²SCAN+rVV10", "program": "dft", "energy_above_hull_meV_per_atom": 16, "magnetic_order": "none"}, "notes_on_the_results": {"notes": ["By Löwdin's projections, Sb's valence shell holds 1.63 s and 3.46 p electrons, of which the p orbital along the axis of Vzz holds 1.12 electrons, and the two across it 1.17 each on average. These counts move charge from anions to cations, so they compare only between sites with like neighbours, and to about 0.03 electron. In our tests an imbalance of under 0.2 electron followed the gradient poorly. In a few test crystals an s electron was worth about −19 mm/s of shift, and a p electron +1."]}, "run_times": {"this_property": ["r²SCAN+rVV10 single point with electric field gradients, 2 runs (10 atoms): 15 s (640 k-points) and 20 s (1,296 k-points) on 16 vCPUs (AMD EPYC).", "r²SCAN+rVV10 single point (10 atoms, 320 k-points): 12 s on 16 vCPUs (AMD EPYC).", "Together these used 13 vCPU-minutes."]}}